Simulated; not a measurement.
{"formula": "Li2NiGe3O8", "space_group": "P4_332", "property": "band gap and magnetic moments under pressure", "method": {"name": "r²SCAN+U (U = 2.4 eV on Ni), from cells of slightly less and more volume with the shape and atoms relaxed, at 0 K", "program": "dft", "known_error": "In our tests of r²SCAN on nine mostly stiff crystals without moments, the gap's dE/d ln V was on average 1.0 eV from the measured one and its dE/dP 7 meV per GPa, though a soft crystal's error per GPa can be many times that, and those tests say nothing of a magnet's slopes."}, "notes": ["The remaining notes are on the crystal's structure and ground state.", "In our tests on oxides of divalent Mn or Ni, the gap in r²SCAN with a U was mostly too narrow, by up to 1.8 eV.", "r²SCAN+U can choose the wrong magnetic order, or give one to a crystal that really has none."], "caution": "The crystal's structure or ground state is in some doubt; see the notes after the results.", "structure": {"cell": {"a": 8.189}, "sites": [["Li", "8c", 0.5034, 0.5034, 0.5034], ["Ni", "4a", 0.125, 0.125, 0.125], ["Ge", "12d", 0.125, 0.6222, 0.6278], ["O", "8c", 0.3659, 0.3659, 0.3659], ["O", "24e", 0.1, 0.8731, 0.1063]], "relaxed_in": "r²SCAN+U (U = 2.4 eV on Ni)", "starting_structure": "a measured one from the Crystallography Open Database"}, "values": {"gap_slope_with_pressure_meV_per_GPa": 35.0, "gap_slope_with_log_volume_eV": -5.18, "least_direct_gap_slope_with_log_volume_eV": -5.23, "log_moment_slope_with_log_volume": -0.02, "hydrostatic_bulk_modulus_GPa": 148}, "ground_state": {"method": "r²SCAN+U", "program": "dft", "energy_above_hull_meV_per_atom": 0, "band_gap_eV": 3.74, "magnetic_order": "ferromagnetic", "kind_of_order_is_decided_in_this_method": false}, "notes_on_the_results": {"notes": ["With 2% less and more volume (steps of 0.02 in ln V), and the shape and atoms relaxed, in the same magnetic order, the pressure changes by +3.08 and −2.83 GPa, which is a bulk modulus of 148 GPa.", "The r²SCAN+U gap changes by +105 meV when squeezed and by −102 meV when stretched, so dE/d ln V is −5.18 eV and dE/dP is 35.0 meV per GPa.", "The least direct gap changes by +106 meV when squeezed and by −104 meV when stretched, so its dE/d ln V is −5.23 eV and its dE/dP is 35.4 meV per GPa.", "The integral of the spin density's size, which is 0.15 μB per atom, changes by +0.03% when squeezed and by −0.03% when stretched, so d ln m/d ln V is −0.02. The net moment doesn't change.", "The remaining notes are on the crystal's structure and ground state.", "The magnetic order is undecided, since the lowest states are too close to rank with confidence.", "The gap depends on the order: in r²SCAN+U and on the same k-points, another state, with opposed spins and no net moment, has a gap that is 0.05 eV wider."]}, "run_times": {"this_property": ["r²SCAN+U relaxation in a fixed cell, 3 runs (56 atoms, 5×5×5 k-mesh, spin-polarised): from 62 s (2 steps) to 1.7 min (5 steps) on 16 vCPUs (Intel Xeon), summing to 4.2 min.", "r²SCAN+U single point with band energies, 3 runs (56 atoms, 5×5×5 k-mesh, bands at 8 k-points, spin-polarised): 34 to 36 s each on 16 vCPUs (Intel Xeon), summing to 1.8 min.", "Together these used 96 vCPU-minutes."]}}